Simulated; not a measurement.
{"formula": "CuGa2AsS2", "space_group": "I-4m2", "property": "large polarons", "method": {"name": "r²SCAN, by Fröhlich's model and Feynman's solution of it, from the band masses, the Born charges and the vibrations at Γ", "program": "dft", "known_error": "In our tests on six simple semiconductors and halides, the electrons' coupling lay within 20% of the value that follows from measurements in five (listed by Devreese, arXiv:cond-mat/0004497) and was half of it in CuCl (whose measured phonon we took from memory), and holes, edges of d or f bands and compounds of Pb, Bi or Po weren't tested."}, "notes": ["Spin–orbit coupling is left out. Where an edge is made of the levels of As, other than s levels, it can change that carrier's mass severalfold, and the other values change with the mass.", "Masses are in electron masses, at the polar phonons' energy from each band edge, and α is the Fröhlich coupling. The model leaves out short-range forces, which can trap a carrier whatever its α.", "The remaining notes are on the crystal's structure and ground state.", "r²SCAN puts Cu's and Ag's filled d levels too high, so such a compound's gap is typically 0.6 to 1.1 eV too narrow, and can close."], "caution": "Some of these results are doubtful; see the notes after them.", "structure": {"cell": {"a": 3.841, "c": 16.24}, "sites": [["Cu", "2a", 0, 0, 0], ["Ga", "4e", 0, 0, 0.3393], ["As", "2c", 0, 0.5, 0.25], ["S", "4f", 0, 0.5, 0.5782]], "relaxed_in": "r²SCAN", "starting_structure": "a calculated one, made by putting other elements into a structure from the Materials Project or the Crystallography Open Database and relaxing it with the learned potential PET-OMat"}, "values": {"electron_frohlich_coupling": 0.152, "electron_polaron_binding_meV": 5.6, "electron_polaron_mass_m_e": 0.12, "hole_frohlich_coupling": 0.349, "hole_polaron_binding_meV": 13, "hole_polaron_mass_m_e": 0.65, "mean_longitudinal_polar_phonon_meV": 37}, "ground_state": {"method": "r²SCAN", "program": "dft", "energy_above_hull_meV_per_atom": 39, "magnetic_order": "none"}, "notes_on_the_results": {"notes": ["ε∞ is 9.41 and ε₀ is 12.1, and 1/ε∞ − 1/ε₀, as a mean over directions, is 0.0236. The longitudinal polar modes that screen most lie between 31 and 41 meV.", "Electrons, at Γ: the conductivity mass is 0.12, and α uses ⟨√m⟩² = 0.11. Summed over the polar modes, α is 0.15, and with a mean phonon of 37 meV the length √(ħ/2mω) is 30.4 Å. The polaron is bound by 5.6 meV, and its mass is 0.12.", "Holes, at Γ: the conductivity mass is 0.61, and α uses ⟨√m⟩² = 0.59, over 2 bands. Summed over the polar modes, α is 0.35, and with a mean phonon of 37 meV the length √(ħ/2mω) is 13.3 Å. The polaron is bound by 12.9 meV, and its mass is 0.65. With the band's anisotropy, the coupling adds to the polaron's mass, to first order, as α = 0.40 would in a round band. By direction and band, the masses run from about 0.10 to 3.9 or more, so one mass stands for them only roughly.", "Each band within 0.12 eV of an edge is calculated out to 0.4 Å⁻¹ from it, and interpolated smoothly between the calculated directions. The conductivity mass is from the carriers' mean squared speed in those bands, by Boltzmann's weights. Their kT is set to two fifths of the phonons' energy, so that a parabolic band's current would be carried at that energy.", "For the coupling and the range of masses, a band is taken as a parabola in each direction, which understates α and the polaron's mass where it flattens further out. Where it doesn't reach the phonons' energy, the parabola is fitted where it comes nearest to that, and is rough. In the coupling, a split-off band counts by its Boltzmann factor at 300 K, or is left out if it's over 0.04 eV away and flat in some direction. A polaron's mass is the conductivity mass times the factor that Feynman's whole solution gives for the ellipsoid that best fits its band.", "With so narrow a calculated gap, ε∞ and a light band's mass can be far off, and the polarons' values with them."]}, "run_times": {"this_property": ["r²SCAN DFPT Γ-point phonons, permittivity and Born charges with their ground state (6 atoms, 400 k-points, further k-points of its own for the field's response): 40 s on 16 vCPUs (AMD EPYC).", "r²SCAN single point with band energies (6 atoms, 243 k-points, bands at 49 k-points): 13 s on 4 vCPUs (AMD EPYC).", "Together these used 12 vCPU-minutes."]}}